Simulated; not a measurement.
{"formula": "BaCa2O3", "space_group": "P-3m1", "property": "band gap", "method": {"name": "HSE06, without phonons or spin–orbit coupling, but for the values that name the coupling", "program": "dft", "known_error": "In our tests on 150 semiconductors to which it gave 1 to 4 eV, HSE06 missed the measured gap by 0.3 eV on average, and was up to about 1 eV too narrow in ionic ones."}, "structure": {"cell": {"a": 3.546, "c": 8.839}, "sites": [["Ba", "1a", 0, 0, 0], ["Ca", "2d", "1/3", "2/3", 0.3474], ["O", "1b", 0, 0, 0.5], ["O", "2d", "1/3", "2/3", 0.8047]], "relaxed_in": "r²SCAN", "starting_structure": "a calculated one from the Open Quantum Materials Database"}, "values": {"band_gap_eV": 3.86, "gap_type": "indirect", "valence_top_at": "Γ", "conduction_bottom_at": "M", "least_direct_gap_eV": 4.08, "least_direct_gap_at": "M", "band_gap_with_spin_orbit_eV": 3.85}, "ground_state": {"method": "r²SCAN", "program": "dft", "energy_above_hull_meV_per_atom": 88, "band_gap_eV": 2.9, "magnetic_order": "none"}, "notes_on_the_results": {"notes": ["The gap with spin–orbit coupling is HSE06's, less the 0.01 eV that the coupling takes from the gap in r²SCAN on this structure."]}, "run_times": {"this_property": ["HSE06 single point with band energies (6 atoms, 144 k-points, bands at 3 k-points): 22 s on 16 vCPUs (Intel Xeon).", "r²SCAN+SOC single point with band energies (6 atoms, 144 k-points, with a search for the band edges over many further k-points): 8 s on 16 vCPUs (AMD EPYC).", "Together these used 8.0 vCPU-minutes.", "Of these, the runs added for a study of the band edges with spin–orbit coupling (methods run: r²SCAN+SOC) used 2.1 vCPU-minutes.", "A calculation may also rest on runs that weren't added for it."]}}